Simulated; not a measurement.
{"series": "A molecule breaks one of a surface atom's bonds (the proton's relay: none; the surface: β-Si₃N₄(0001) with 6.0 NH₂ and 6.0 NH per nm²; the site: 1; the bond: to *NH (a back bond); the atom's end groups: (OH); the atom's bonds to the solid: 3)", "what_changes": "the etchant", "about": "These values are gathered from the members' own records, and the series may have further members that aren't given here. A pair of members is compared in the methods that have both. The methods disagree on it if two put it in opposite orders, each by more than any stated margin, and it's otherwise too close to tell if one is within that margin. Signs are counted likewise. A percentage is null where the mean size is within the margin. Agreement between methods doesn't show that they're right.", "quantities": [{"quantity": "the barrier from the lowest earlier minimum on the surface to the saddle, in eV", "methods_and_checks": ["Plane-wave PAW DFT on slabs in VASP 6.6.1, with no zero-point terms. A learned potential proposed the structures, r²SCAN+rVV10 converged them, and any other method is a single point on those. Where 17 saddles from the same search were set against experiments, mostly for small molecules on silicon and metals, r²SCAN+rVV10's energy from the gas was off by 0.38 eV on average (70% of their mean size), and too low in 16. Against seven measured activation energies of eliminations from silanes, halodisilanes and germanes in the gas, r²SCAN+rVV10 with zero-point terms was off by 0.18 eV on average (8%), and missed our mark on the changes between like reactions (0.28 eV off, or about 100% of their mean size). On those molecules ωB97M-V (7%) and CCSD(T) (5%) met our marks. The highest step of one atom's removal didn't predict the measured activation energies of eight whole etches of Si and SiO₂, and missed our mark. Three of those, all by halogens or their atoms, had a stage for which no path to a stable product was found, and the other five were off by 0.8 eV on average (about 80%). These checks, and any counts of repeated searches, are from calculations in our DFT code, another code. The quickest 26 of 28 steps that were searched afresh in both codes had the same sort of outcome, though in one a search found only a part of the path. Their r²SCAN+rVV10 barriers and other energies differed by a mean 0.018 eV (under 2%), and by at most 0.05 eV but for two reaction energies (0.13 and 0.28 eV), whose searches probably found different products. The other 2 weren't compared. RPBE has no dispersion term, so can put a state that dispersion binds, as it does a large adsorbed molecule, far too high. The methods' agreement is therefore also counted without it. A value “on a cluster” is a hybrid's on the slab, corrected to the named method on a cluster that is cut from it, and so isn't independent of that hybrid's."], "members": [{"member": "HCl", "note": "No stable product was found. The bond may stay as a dative one, so this is an addition across it. In its adsorbed complex a proton is shared or has passed to a base."}, {"member": "HF", "note": "Its own record lists a doubt. The bond may stay as a dative one, so this is an addition across it.", "r²SCAN+rVV10": 1.26, "CCSD(T) on a cluster": 1.44, "HSE06-D3(BJ)": 1.42, "rev-vdW-DF2": 1.27, "RPBE": 1.64, "ωB97M-V on a cluster": 1.35}, {"member": "H₂O", "note": "Its own record lists a doubt. The bond may stay as a dative one, so this is an addition across it.", "r²SCAN+rVV10": 1.99, "CCSD(T) on a cluster": 2.21, "HSE06-D3(BJ)": 2.09, "rev-vdW-DF2": 1.96, "RPBE": 2.39, "ωB97M-V on a cluster": 2.14}], "agreement": {"margin": 0.03, "all methods but CCSD(T) on a cluster and RPBE and ωB97M-V on a cluster": {"on_each_member's_sign": {"agree": 2, "disagree": 0}, "on_each_pair's_order": {"agree": 1, "disagree": 0}}, "all methods": {"on_each_member's_sign": {"agree": 2, "disagree": 0}, "on_each_pair's_order": {"agree": 1, "disagree": 0}}, "HSE06-D3(BJ) against r²SCAN+rVV10": {"on_each_member's_sign": {"agree": 2, "disagree": 0}, "on_each_pair's_order": {"agree": 1, "disagree": 0}, "mean_difference": 0.13, "mean_absolute_difference_as_percent_of_the_mean_size": 8.0, "mean_absolute_difference_in_changes_between_members_as_percent_of_their_mean_size": 8.2}, "rev-vdW-DF2 against r²SCAN+rVV10": {"on_each_member's_sign": {"agree": 2, "disagree": 0}, "on_each_pair's_order": {"agree": 1, "disagree": 0}, "mean_difference": -0.01, "mean_absolute_difference_as_percent_of_the_mean_size": 1.2, "mean_absolute_difference_in_changes_between_members_as_percent_of_their_mean_size": 5.5}, "CCSD(T) on a cluster against r²SCAN+rVV10": {"on_each_member's_sign": {"agree": 2, "disagree": 0}, "on_each_pair's_order": {"agree": 1, "disagree": 0}, "mean_difference": 0.2, "mean_absolute_difference_as_percent_of_the_mean_size": 12.3, "mean_absolute_difference_in_changes_between_members_as_percent_of_their_mean_size": 5.5}, "RPBE against r²SCAN+rVV10": {"on_each_member's_sign": {"agree": 2, "disagree": 0}, "on_each_pair's_order": {"agree": 1, "disagree": 0}, "mean_difference": 0.39, "mean_absolute_difference_as_percent_of_the_mean_size": 24.0, "mean_absolute_difference_in_changes_between_members_as_percent_of_their_mean_size": 2.7}, "ωB97M-V on a cluster against r²SCAN+rVV10": {"on_each_member's_sign": {"agree": 2, "disagree": 0}, "on_each_pair's_order": {"agree": 1, "disagree": 0}, "mean_difference": 0.12, "mean_absolute_difference_as_percent_of_the_mean_size": 7.4, "mean_absolute_difference_in_changes_between_members_as_percent_of_their_mean_size": 8.2}}}, {"quantity": "the largest rise on the whole way from the reactants to the products, any desorption included, in eV", "methods_and_checks": ["Plane-wave PAW DFT on slabs in VASP 6.6.1, with no zero-point terms. A learned potential proposed the structures, r²SCAN+rVV10 converged them, and any other method is a single point on those. Where 17 saddles from the same search were set against experiments, mostly for small molecules on silicon and metals, r²SCAN+rVV10's energy from the gas was off by 0.38 eV on average (70% of their mean size), and too low in 16. Against seven measured activation energies of eliminations from silanes, halodisilanes and germanes in the gas, r²SCAN+rVV10 with zero-point terms was off by 0.18 eV on average (8%), and missed our mark on the changes between like reactions (0.28 eV off, or about 100% of their mean size). On those molecules ωB97M-V (7%) and CCSD(T) (5%) met our marks. The highest step of one atom's removal didn't predict the measured activation energies of eight whole etches of Si and SiO₂, and missed our mark. Three of those, all by halogens or their atoms, had a stage for which no path to a stable product was found, and the other five were off by 0.8 eV on average (about 80%). These checks, and any counts of repeated searches, are from calculations in our DFT code, another code. The quickest 26 of 28 steps that were searched afresh in both codes had the same sort of outcome, though in one a search found only a part of the path. Their r²SCAN+rVV10 barriers and other energies differed by a mean 0.018 eV (under 2%), and by at most 0.05 eV but for two reaction energies (0.13 and 0.28 eV), whose searches probably found different products. The other 2 weren't compared. RPBE has no dispersion term, so can put a state that dispersion binds, as it does a large adsorbed molecule, far too high. The methods' agreement is therefore also counted without it. A value “on a cluster” is a hybrid's on the slab, corrected to the named method on a cluster that is cut from it, and so isn't independent of that hybrid's."], "members": [{"member": "HCl", "note": "No stable product was found. The bond may stay as a dative one, so this is an addition across it. In its adsorbed complex a proton is shared or has passed to a base."}, {"member": "HF", "note": "Its own record lists a doubt. The bond may stay as a dative one, so this is an addition across it.", "r²SCAN+rVV10": 1.26, "CCSD(T) on a cluster": 1.44, "HSE06-D3(BJ)": 1.42, "rev-vdW-DF2": 1.27, "RPBE": 1.64, "ωB97M-V on a cluster": 1.35}, {"member": "H₂O", "note": "Its own record lists a doubt. The bond may stay as a dative one, so this is an addition across it.", "r²SCAN+rVV10": 1.99, "CCSD(T) on a cluster": 2.21, "HSE06-D3(BJ)": 2.09, "rev-vdW-DF2": 1.96, "RPBE": 2.39, "ωB97M-V on a cluster": 2.14}], "agreement": {"margin": 0.03, "all methods but CCSD(T) on a cluster and RPBE and ωB97M-V on a cluster": {"on_each_member's_sign": {"agree": 2, "disagree": 0}, "on_each_pair's_order": {"agree": 1, "disagree": 0}}, "all methods": {"on_each_member's_sign": {"agree": 2, "disagree": 0}, "on_each_pair's_order": {"agree": 1, "disagree": 0}}, "HSE06-D3(BJ) against r²SCAN+rVV10": {"on_each_member's_sign": {"agree": 2, "disagree": 0}, "on_each_pair's_order": {"agree": 1, "disagree": 0}, "mean_difference": 0.13, "mean_absolute_difference_as_percent_of_the_mean_size": 8.0, "mean_absolute_difference_in_changes_between_members_as_percent_of_their_mean_size": 8.2}, "rev-vdW-DF2 against r²SCAN+rVV10": {"on_each_member's_sign": {"agree": 2, "disagree": 0}, "on_each_pair's_order": {"agree": 1, "disagree": 0}, "mean_difference": -0.01, "mean_absolute_difference_as_percent_of_the_mean_size": 1.2, "mean_absolute_difference_in_changes_between_members_as_percent_of_their_mean_size": 5.5}, "CCSD(T) on a cluster against r²SCAN+rVV10": {"on_each_member's_sign": {"agree": 2, "disagree": 0}, "on_each_pair's_order": {"agree": 1, "disagree": 0}, "mean_difference": 0.2, "mean_absolute_difference_as_percent_of_the_mean_size": 12.3, "mean_absolute_difference_in_changes_between_members_as_percent_of_their_mean_size": 5.5}, "RPBE against r²SCAN+rVV10": {"on_each_member's_sign": {"agree": 2, "disagree": 0}, "on_each_pair's_order": {"agree": 1, "disagree": 0}, "mean_difference": 0.39, "mean_absolute_difference_as_percent_of_the_mean_size": 24.0, "mean_absolute_difference_in_changes_between_members_as_percent_of_their_mean_size": 2.7}, "ωB97M-V on a cluster against r²SCAN+rVV10": {"on_each_member's_sign": {"agree": 2, "disagree": 0}, "on_each_pair's_order": {"agree": 1, "disagree": 0}, "mean_difference": 0.12, "mean_absolute_difference_as_percent_of_the_mean_size": 7.4, "mean_absolute_difference_in_changes_between_members_as_percent_of_their_mean_size": 8.2}}}, {"quantity": "the saddle's energy from the gas, in eV", "methods_and_checks": ["Plane-wave PAW DFT on slabs in VASP 6.6.1, with no zero-point terms. A learned potential proposed the structures, r²SCAN+rVV10 converged them, and any other method is a single point on those. Where 17 saddles from the same search were set against experiments, mostly for small molecules on silicon and metals, r²SCAN+rVV10's energy from the gas was off by 0.38 eV on average (70% of their mean size), and too low in 16. Against seven measured activation energies of eliminations from silanes, halodisilanes and germanes in the gas, r²SCAN+rVV10 with zero-point terms was off by 0.18 eV on average (8%), and missed our mark on the changes between like reactions (0.28 eV off, or about 100% of their mean size). On those molecules ωB97M-V (7%) and CCSD(T) (5%) met our marks. The highest step of one atom's removal didn't predict the measured activation energies of eight whole etches of Si and SiO₂, and missed our mark. Three of those, all by halogens or their atoms, had a stage for which no path to a stable product was found, and the other five were off by 0.8 eV on average (about 80%). These checks, and any counts of repeated searches, are from calculations in our DFT code, another code. The quickest 26 of 28 steps that were searched afresh in both codes had the same sort of outcome, though in one a search found only a part of the path. Their r²SCAN+rVV10 barriers and other energies differed by a mean 0.018 eV (under 2%), and by at most 0.05 eV but for two reaction energies (0.13 and 0.28 eV), whose searches probably found different products. The other 2 weren't compared. RPBE has no dispersion term, so can put a state that dispersion binds, as it does a large adsorbed molecule, far too high. The methods' agreement is therefore also counted without it. A value “on a cluster” is a hybrid's on the slab, corrected to the named method on a cluster that is cut from it, and so isn't independent of that hybrid's."], "members": [{"member": "HCl", "note": "No stable product was found. The bond may stay as a dative one, so this is an addition across it. In its adsorbed complex a proton is shared or has passed to a base."}, {"member": "HF", "note": "Its own record lists a doubt. The bond may stay as a dative one, so this is an addition across it.", "r²SCAN+rVV10": 0.53, "CCSD(T) on a cluster": 0.83, "HSE06-D3(BJ)": 0.74, "rev-vdW-DF2": 0.58, "RPBE": 1.2, "ωB97M-V on a cluster": 0.7}, {"member": "H₂O", "note": "Its own record lists a doubt. The bond may stay as a dative one, so this is an addition across it.", "r²SCAN+rVV10": 1.43, "CCSD(T) on a cluster": 1.7, "HSE06-D3(BJ)": 1.56, "rev-vdW-DF2": 1.43, "RPBE": 2.14, "ωB97M-V on a cluster": 1.62}], "agreement": {"margin": 0.03, "all methods but CCSD(T) on a cluster and RPBE and ωB97M-V on a cluster": {"on_each_member's_sign": {"agree": 2, "disagree": 0}, "on_each_pair's_order": {"agree": 1, "disagree": 0}}, "all methods": {"on_each_member's_sign": {"agree": 2, "disagree": 0}, "on_each_pair's_order": {"agree": 1, "disagree": 0}}, "HSE06-D3(BJ) against r²SCAN+rVV10": {"on_each_member's_sign": {"agree": 2, "disagree": 0}, "on_each_pair's_order": {"agree": 1, "disagree": 0}, "mean_difference": 0.17, "mean_absolute_difference_as_percent_of_the_mean_size": 17.3, "mean_absolute_difference_in_changes_between_members_as_percent_of_their_mean_size": 8.9}, "rev-vdW-DF2 against r²SCAN+rVV10": {"on_each_member's_sign": {"agree": 2, "disagree": 0}, "on_each_pair's_order": {"agree": 1, "disagree": 0}, "mean_difference": 0.025, "mean_absolute_difference_as_percent_of_the_mean_size": 2.6, "mean_absolute_difference_in_changes_between_members_as_percent_of_their_mean_size": 5.6}, "CCSD(T) on a cluster against r²SCAN+rVV10": {"on_each_member's_sign": {"agree": 2, "disagree": 0}, "on_each_pair's_order": {"agree": 1, "disagree": 0}, "mean_difference": 0.285, "mean_absolute_difference_as_percent_of_the_mean_size": 29.1, "mean_absolute_difference_in_changes_between_members_as_percent_of_their_mean_size": 3.3}, "RPBE against r²SCAN+rVV10": {"on_each_member's_sign": {"agree": 2, "disagree": 0}, "on_each_pair's_order": {"agree": 1, "disagree": 0}, "mean_difference": 0.69, "mean_absolute_difference_as_percent_of_the_mean_size": 70.4, "mean_absolute_difference_in_changes_between_members_as_percent_of_their_mean_size": 4.4}, "ωB97M-V on a cluster against r²SCAN+rVV10": {"on_each_member's_sign": {"agree": 2, "disagree": 0}, "on_each_pair's_order": {"agree": 1, "disagree": 0}, "mean_difference": 0.18, "mean_absolute_difference_as_percent_of_the_mean_size": 18.4, "mean_absolute_difference_in_changes_between_members_as_percent_of_their_mean_size": 2.2}}}, {"quantity": "the adsorption energy, in eV", "methods_and_checks": ["Plane-wave PAW DFT on slabs in VASP 6.6.1, with no zero-point terms. A learned potential proposed the structures, r²SCAN+rVV10 converged them, and any other method is a single point on those. Where 17 saddles from the same search were set against experiments, mostly for small molecules on silicon and metals, r²SCAN+rVV10's energy from the gas was off by 0.38 eV on average (70% of their mean size), and too low in 16. Against seven measured activation energies of eliminations from silanes, halodisilanes and germanes in the gas, r²SCAN+rVV10 with zero-point terms was off by 0.18 eV on average (8%), and missed our mark on the changes between like reactions (0.28 eV off, or about 100% of their mean size). On those molecules ωB97M-V (7%) and CCSD(T) (5%) met our marks. The highest step of one atom's removal didn't predict the measured activation energies of eight whole etches of Si and SiO₂, and missed our mark. Three of those, all by halogens or their atoms, had a stage for which no path to a stable product was found, and the other five were off by 0.8 eV on average (about 80%). These checks, and any counts of repeated searches, are from calculations in our DFT code, another code. The quickest 26 of 28 steps that were searched afresh in both codes had the same sort of outcome, though in one a search found only a part of the path. Their r²SCAN+rVV10 barriers and other energies differed by a mean 0.018 eV (under 2%), and by at most 0.05 eV but for two reaction energies (0.13 and 0.28 eV), whose searches probably found different products. The other 2 weren't compared. RPBE has no dispersion term, so can put a state that dispersion binds, as it does a large adsorbed molecule, far too high. The methods' agreement is therefore also counted without it. A value “on a cluster” is a hybrid's on the slab, corrected to the named method on a cluster that is cut from it, and so isn't independent of that hybrid's."], "members": [{"member": "HCl", "note": "Its own record lists a doubt. The bond may stay as a dative one, so this is an addition across it. In its adsorbed complex a proton is shared or has passed to a base.", "r²SCAN+rVV10": -1.02, "CCSD(T) on a cluster": -0.82, "HSE06-D3(BJ)": -1.01, "rev-vdW-DF2": -0.91, "RPBE": -0.41, "ωB97M-V on a cluster": -0.89}, {"member": "HF", "note": "Its own record lists a doubt. The bond may stay as a dative one, so this is an addition across it.", "r²SCAN+rVV10": -0.73, "CCSD(T) on a cluster": -0.62, "HSE06-D3(BJ)": -0.67, "rev-vdW-DF2": -0.69, "RPBE": -0.44, "ωB97M-V on a cluster": -0.65}, {"member": "H₂O", "note": "Its own record lists a doubt. The bond may stay as a dative one, so this is an addition across it.", "r²SCAN+rVV10": -0.56, "CCSD(T) on a cluster": -0.51, "HSE06-D3(BJ)": -0.53, "rev-vdW-DF2": -0.53, "RPBE": -0.25, "ωB97M-V on a cluster": -0.52}], "agreement": {"margin": 0.03, "all methods but CCSD(T) on a cluster and RPBE and ωB97M-V on a cluster": {"on_each_member's_sign": {"agree": 3, "disagree": 0}, "on_each_pair's_order": {"agree": 3, "disagree": 0}}, "all methods": {"on_each_member's_sign": {"agree": 3, "disagree": 0}, "on_each_pair's_order": {"agree": 2, "disagree": 0, "too_close_to_tell": 1}}, "HSE06-D3(BJ) against r²SCAN+rVV10": {"on_each_member's_sign": {"agree": 3, "disagree": 0}, "on_each_pair's_order": {"agree": 3, "disagree": 0}, "mean_difference": 0.0333, "mean_absolute_difference_as_percent_of_the_mean_size": 4.3, "mean_absolute_difference_in_changes_between_members_as_percent_of_their_mean_size": 10.9}, "rev-vdW-DF2 against r²SCAN+rVV10": {"on_each_member's_sign": {"agree": 3, "disagree": 0}, "on_each_pair's_order": {"agree": 3, "disagree": 0}, "mean_difference": 0.06, "mean_absolute_difference_as_percent_of_the_mean_size": 7.8, "mean_absolute_difference_in_changes_between_members_as_percent_of_their_mean_size": 17.4}, "CCSD(T) on a cluster against r²SCAN+rVV10": {"on_each_member's_sign": {"agree": 3, "disagree": 0}, "on_each_pair's_order": {"agree": 3, "disagree": 0}, "mean_difference": 0.12, "mean_absolute_difference_as_percent_of_the_mean_size": 15.6, "mean_absolute_difference_in_changes_between_members_as_percent_of_their_mean_size": 32.6}, "RPBE against r²SCAN+rVV10": {"on_each_member's_sign": {"agree": 3, "disagree": 0}, "on_each_pair's_order": {"agree": 2, "disagree": 0, "too_close_to_tell": 1}, "mean_difference": 0.403, "mean_absolute_difference_as_percent_of_the_mean_size": 52.4, "mean_absolute_difference_in_changes_between_members_as_percent_of_their_mean_size": 69.6}, "ωB97M-V on a cluster against r²SCAN+rVV10": {"on_each_member's_sign": {"agree": 3, "disagree": 0}, "on_each_pair's_order": {"agree": 3, "disagree": 0}, "mean_difference": 0.0833, "mean_absolute_difference_as_percent_of_the_mean_size": 10.8, "mean_absolute_difference_in_changes_between_members_as_percent_of_their_mean_size": 19.6}}}, {"quantity": "the reaction energy, in eV", "methods_and_checks": ["Plane-wave PAW DFT on slabs in VASP 6.6.1, with no zero-point terms. A learned potential proposed the structures, r²SCAN+rVV10 converged them, and any other method is a single point on those. Where 17 saddles from the same search were set against experiments, mostly for small molecules on silicon and metals, r²SCAN+rVV10's energy from the gas was off by 0.38 eV on average (70% of their mean size), and too low in 16. Against seven measured activation energies of eliminations from silanes, halodisilanes and germanes in the gas, r²SCAN+rVV10 with zero-point terms was off by 0.18 eV on average (8%), and missed our mark on the changes between like reactions (0.28 eV off, or about 100% of their mean size). On those molecules ωB97M-V (7%) and CCSD(T) (5%) met our marks. The highest step of one atom's removal didn't predict the measured activation energies of eight whole etches of Si and SiO₂, and missed our mark. Three of those, all by halogens or their atoms, had a stage for which no path to a stable product was found, and the other five were off by 0.8 eV on average (about 80%). These checks, and any counts of repeated searches, are from calculations in our DFT code, another code. The quickest 26 of 28 steps that were searched afresh in both codes had the same sort of outcome, though in one a search found only a part of the path. Their r²SCAN+rVV10 barriers and other energies differed by a mean 0.018 eV (under 2%), and by at most 0.05 eV but for two reaction energies (0.13 and 0.28 eV), whose searches probably found different products. The other 2 weren't compared. RPBE has no dispersion term, so can put a state that dispersion binds, as it does a large adsorbed molecule, far too high. The methods' agreement is therefore also counted without it. A value “on a cluster” is a hybrid's on the slab, corrected to the named method on a cluster that is cut from it, and so isn't independent of that hybrid's."], "members": [{"member": "HF", "note": "Its own record lists a doubt. The bond may stay as a dative one, so this is an addition across it. It's to the lowest product found. The path's own is +0.33 eV in r²SCAN+rVV10. ", "r²SCAN+rVV10": 0.26, "HSE06-D3(BJ)": 0.46, "rev-vdW-DF2": 0.35, "RPBE": 0.87}, {"member": "H₂O", "note": "Its own record lists a doubt. The bond may stay as a dative one, so this is an addition across it.", "r²SCAN+rVV10": 0.96, "CCSD(T) on a cluster": 1.08, "HSE06-D3(BJ)": 1.08, "rev-vdW-DF2": 0.98, "RPBE": 1.73, "ωB97M-V on a cluster": 1.05}], "agreement": {"margin": 0.03, "all methods but RPBE and CCSD(T) on a cluster and ωB97M-V on a cluster": {"on_each_member's_sign": {"agree": 2, "disagree": 0}, "on_each_pair's_order": {"agree": 1, "disagree": 0}}, "all methods": {"on_each_member's_sign": {"agree": 2, "disagree": 0}, "on_each_pair's_order": {"agree": 1, "disagree": 0}}, "HSE06-D3(BJ) against r²SCAN+rVV10": {"on_each_member's_sign": {"agree": 2, "disagree": 0}, "on_each_pair's_order": {"agree": 1, "disagree": 0}, "mean_difference": 0.16, "mean_absolute_difference_as_percent_of_the_mean_size": 26.2, "mean_absolute_difference_in_changes_between_members_as_percent_of_their_mean_size": 11.4}, "rev-vdW-DF2 against r²SCAN+rVV10": {"on_each_member's_sign": {"agree": 2, "disagree": 0}, "on_each_pair's_order": {"agree": 1, "disagree": 0}, "mean_difference": 0.055, "mean_absolute_difference_as_percent_of_the_mean_size": 9.0, "mean_absolute_difference_in_changes_between_members_as_percent_of_their_mean_size": 10.0}, "RPBE against r²SCAN+rVV10": {"on_each_member's_sign": {"agree": 2, "disagree": 0}, "on_each_pair's_order": {"agree": 1, "disagree": 0}, "mean_difference": 0.69, "mean_absolute_difference_as_percent_of_the_mean_size": 113.1, "mean_absolute_difference_in_changes_between_members_as_percent_of_their_mean_size": 22.9}}}]}